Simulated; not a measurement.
{"formula": "LaPO4", "space_group": "I4_1/a", "property": "orbital make-up of the electronic states", "method": {"name": "r²SCAN, with Löwdin's projections of the states", "program": "our DFT code", "known_error": "In our tests on 61 crystals, our DFT code and VASP agreed within 0.05 eV on a centre and 1 point on a share nine times in ten, but another choice of orbitals often changes a share by 10 to 60% of itself, and typically moves a centre by 0.1 eV, or by 0.3 for an early metal's d and 0.7 for a metal's p."}, "notes": ["Our DFT code projects the states on free atoms' orbitals, made orthogonal by Löwdin's method, and our own script averages over energy, so counts and shares are approximate.", "A shell's centre is the mean energy of the middle 80% of its filled states, over all its element's atoms, and its marks are the means around their 10% and 90% points. Its count includes its share of the bonds, so a formally empty shell has one too.", "What a shell has below the lowest energy that is counted, as in the 2s bands of N, O and F, is left out, so its count can be short.", "Energies are from the valence-band top, and states are counted down to −12 eV. A shell may have gaps between its marks, so its centre is a mean and needn't be a level. Weight in a distant band can pull a mark far out, and the centre too.", "The shares of the highest filled and the lowest empty state are means over any states that are degenerate with them. Those within 0.3 eV can differ, since a flatter band nearby can outweigh that state.", "The rest of the states lies in shells that aren't named, such as most elements' outer s, or in no orbital, as between the atoms. Most metals' empty p shells aren't projected on, so their neighbours' counts and shares take in part of that weight.", "The d shell of La is wide enough to take in part of the neighbours' states, so its weight in the filled states can be too high.", "The f shell of La is empty in the free atom, so its count is mixed in from other states, and its weight in the filled states depends much on the projection.", "r²SCAN puts the empty f levels of La too low, so their share of the lowest empty states can be too high.", "The remaining notes are on the crystal's structure and ground state.", "The gap in r²SCAN is typically 20 to 30% too narrow, by our tests."], "values": {"filled_shells": {"La 5d": {"electrons_per_atom": 1.0, "centre_eV": -3.43, "lower_mark_eV": -6.2, "upper_mark_eV": -1.0}, "La 4f": {"electrons_per_atom": 0.2, "centre_eV": -2.21, "lower_mark_eV": -5.4, "upper_mark_eV": -0.4}, "P 3p": {"electrons_per_atom": 1.0, "centre_eV": -4.95, "lower_mark_eV": -5.5, "upper_mark_eV": -3.2}, "O 2p": {"electrons_per_atom": 4.9, "centre_eV": -2.53, "lower_mark_eV": -5.6, "upper_mark_eV": -0.4}}, "shares_within_0.3_eV_of_the_valence_band_top_percent": {"O 2p": 96, "La 5d": 1, "La 4f": 1, "the rest": 2}, "shares_within_0.3_eV_of_the_conduction_band_bottom_percent": {"La 4f": 94, "La 5d": 5, "O 2p": 1, "the rest": 1}, "shares_of_the_highest_filled_state_percent": {"O 2p": 97, "La 4f": 1, "La 5d": 1, "the rest": 1}, "shares_of_the_lowest_empty_state_percent": {"La 4f": 89, "La 5d": 9, "the rest": 1}}, "structure": {"origin_choice": 2, "cell": {"a": 4.995, "c": 11.901}, "sites": [["La", "4a", 0, 0.25, 0.125], ["P", "4b", 0, 0.25, 0.625], ["O", "16f", 0.1016, 0.0125, 0.6964]], "relaxed_in": "r²SCAN", "starting_structure": "a calculated one from the Open Quantum Materials Database"}, "ground_state": {"method": "r²SCAN", "program": "our DFT code", "energy_above_hull_meV_per_atom": 59, "magnetic_order": "none"}, "notes_on_the_results": {"notes": ["The remaining notes are on the crystal's structure and ground state.", "The crystal lies 59 meV per atom above another structure of this formula, a measured one (COD 9001647) in space group P2_1/c."]}, "run_times": {"this_property": ["Our DFT code, r²SCAN single point with density of states (12 atoms, 6×6×6 k-mesh, 12×12×12 k-mesh for the density of states): 23 s on 16 vCPUs (Intel Xeon)."]}}